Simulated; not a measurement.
{"formula": "La3SbAsO", "space_group": "P2_1/m", "property": "magnetic ground state among collinear orders", "method": {"name": "r²SCAN+rVV10", "program": "dft", "known_error": "On metals with no moment on V to Ni or in an f shell in our tests, it told rightly whether a magnet has a net moment or is an antiferromagnet in 4 of 7, gave moments to 7 of 18 that have no magnetic order, and made weak magnets' moments several times too large. Its competing phases and elements may have used any of our builds. Put on one zero, their energies agreed within 0.13 meV per atom in nine of ten, but about one magnetic run in fifty ended in another state."}, "notes": ["The values with spin–orbit coupling rest on a further run, with no atom moved and the spins started along c. All the others leave it out."], "caution": "Some of these results are doubtful; see the notes after them.", "values": {"magnetic_order": "ferromagnetic", "kind_of_order_is_decided_in_this_method": false, "net_moment_μB_per_formula_unit": 0.22, "magnetisation_T": 0.014, "spin_polarisation_at_fermi_level_percent": -20, "with_spin_orbit": {"net_spin_moment_μB_per_formula_unit": 0.14}, "without_it_on_the_same_k_points": {"net_spin_moment_μB_per_formula_unit": 0.15}, "list_of_orders": [{"order": "parallel spins", "energy_meV_per_magnetic_atom": -3.3}, {"order": "no moments", "energy_meV_per_magnetic_atom": 0}]}, "structure": {"cell": {"a": 9.089, "b": 4.31, "c": 9.318, "beta": 101.15}, "sites": [["La", "2e", 0.078, 0.25, 0.3308], ["La", "2e", 0.3313, 0.25, 0.9826], ["La", "2e", 0.6102, 0.25, 0.3509], ["Sb", "2e", 0.6693, 0.25, 0.7221], ["As", "2e", 0.1549, 0.25, 0.6594], ["O", "2e", 0.5857, 0.25, 0.0903]], "relaxed_in": "r²SCAN+rVV10", "starting_structure": "a calculated one from the Alexandria database"}, "ground_state": {"method": "r²SCAN+rVV10", "program": "dft", "energy_above_hull_meV_per_atom": 47}, "notes_on_the_results": {"notes": ["By their coarse meshes of k-points, the list's energies can be several meV off.", "The polarisation is averaged over about 0.1 eV, and is negative since it favours the minority spin.", "The magnetic order is undecided, since no order with opposed spins was tried. The values are for parallel spins. The moment lies between the atoms. DFT often gives a metal weak moments that the real one lacks, so this one's may not be real.", "This is the lowest state found from two collinear starts. The list's distances and energies, per magnetic atom, are from rougher runs with fewer k-points, on the structure relaxed from parallel spins. With the two compared states relaxed and with the full k-points, the best other state lies 0.8 meV per magnetic atom higher. Most of the moment lies outside the spheres of the atoms that count as magnetic, so these energies aren't couplings between those atoms' spins. The atoms that count as magnetic here are 2/3 of the La.", "Its states at the Fermi level have no value with spin–orbit coupling, since the ground state and the further runs with it and without it don't all have the same net moment, which may or may not be the coupling's doing."]}}